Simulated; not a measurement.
{"formula": "PdPt2Ge4", "space_group": "C2/m", "property": "Bader charges", "method": {"name": "r²SCAN, with Bader's analysis of the density", "program": "our DFT code", "known_error": "In our tests on over 100 crystals, our DFT code's and VASP's mean charges of an element differed by 0.01 e in the median, and by about 0.3 e at most, in perchlorates, where our DFT code's match a calculation with all the electrons."}, "notes": ["Sites are numbered by element in the order of the structure's list, and are given only where an element's atoms differ by 0.05 e or more.", "A Bader charge is not an oxidation state: in a salt it's usually smaller, and in an alloy it also counts how the atoms share the space.", "Our own script averages the atoms' charges, and gives any maximum of the density on a bond between two like atoms of a non-metal or metalloid to those atoms.", "Electrons between the atoms, as in an electride, count as an atom's unless the density has a maximum there.", "The values leave out spin–orbit coupling."], "structure": {"cell": {"a": 12.155, "b": 3.589, "c": 6.197, "beta": 116.35}, "sites": [["Pd", "2a", 0, 0, 0], ["Pt", "4i", 0.2588, 0, 0.3064], ["Ge", "4i", 0.0911, 0, 0.4562], ["Ge", "4i", 0.3554, 0, 0.0237]], "relaxed_in": "r²SCAN", "starting_structure": "a calculated one from the Alexandria database"}, "values": {"mean_charges_e": {"Pd": -0.39, "Pt": -0.78, "Ge": 0.49}, "charges_of_unlike_sites_e": {"Ge1": 0.44, "Ge2": 0.54}, "mean_basin_volumes_Å3": {"Pd": 17.6, "Pt": 20.2, "Ge": 15.8}}, "ground_state": {"method": "r²SCAN", "program": "our DFT code", "energy_above_hull_meV_per_atom": 43, "magnetic_order": "none"}, "run_times": {"this_property": ["Our DFT code, r²SCAN single point with Bader charges (7 atoms, 768 k-points): 12 s on 16 vCPUs (AMD EPYC)."]}}